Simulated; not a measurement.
{"formula": "ZnAlSbTe", "space_group": "R3m", "property": "point defect", "of": {"defect": "Sb vacancy"}, "method": {"name": "r²SCAN+rVV10 supercell at one k-point, searched from several starting structures in PBEsol, corrected for its size, and set against HSE06's band edges", "program": "VASP 6.6.1, with our DFT code for the band edges and the permittivity, and pydefect 0.10.1 for the correction", "known_error": "Seven anion vacancies' levels were 0.6 eV from measured ones on average; formation energies were 0.5 eV off for Schottky and Frenkel pairs, nearly all in halides, and a like calculation of neutral oxygen vacancies was 0.8 eV off."}, "notes": ["Charges from +3 to −3 were calculated, in a supercell of 48 atoms whose images lie 11.5 Å apart. There, at one mean-value k-point, away from Γ, VASP relaxed 20 defect structures with PBEsol, and then, with r²SCAN+rVV10, the best at each charge that the defect held. A relaxation stops, often at its first step in the second functional, once it is predicted to gain under 4 meV more in the first or 8 meV in the second, and that gain is counted. One that runs out of steps may have up to 50 meV left. The size correction (after Kumagai and Oba) uses a static permittivity of 11.0 to 11.2 by axis.", "The remaining notes are on the crystal's structure and ground state.", "The gap in r²SCAN+rVV10 is typically 20 to 30% too narrow, by our tests.", "With spin–orbit coupling a gap in r²SCAN+rVV10 is usually too narrow, so it needn't be nearer the real one than the gap without."], "caution": "Some of these results are doubtful; see the notes after them.", "structure": {"cell": {"a": 4.33, "c": 21.197}, "sites": [["Zn", "3a", 0, 0, 0], ["Al", "3a", 0, 0, 0.4969], ["Sb", "3a", 0, 0, 0.1229], ["Te", "3a", 0, 0, 0.6225]], "relaxed_in": "r²SCAN+rVV10", "starting_structure": "a calculated one from the Alexandria database"}, "values": {"host_band_gap_eV": 2.05, "stable_charges": [3, 1, 0, -1, -3], "further_charges_may_be_stable": true, "transition_levels": [{"charges": "+3/+1", "above_valence_band_eV": 0.01, "below_conduction_band_eV": 2.04}, {"charges": "+1/0", "above_valence_band_eV": 0.67, "below_conduction_band_eV": 1.38}, {"charges": "0/-1", "above_valence_band_eV": 0.77, "below_conduction_band_eV": 1.28}, {"charges": "-1/-3", "above_valence_band_eV": 1.34, "below_conduction_band_eV": 0.71}], "formation_energy_with_fermi_level_at_valence_band_top_eV": {"+3": 2.48, "+2": 2.72, "+1": 2.5, "0": 3.16, "-1": 3.93, "-2": 5.34, "-3": 6.62}, "formation_energy_with_fermi_level_in_mid_gap_eV": 2.91, "growth_for_these_energies": {"favours_the_defect": "most", "chemical_potentials_from_elements_at_0_K_eV": {"Sb": -0.47}, "in_equilibrium_with": ["the phases into which the crystal would decompose, in its place", "elemental Al", "solid AlSb from the Materials Project"]}, "opposite_growth": {"chemical_potentials_from_elements_at_0_K_eV": {"Sb": 0.0}, "in_equilibrium_with": ["the phases into which the crystal would decompose, in its place", "elemental Sb"], "adds_to_formation_energy_eV": 0.48}, "unpaired_electrons": {"+3": 0, "+1": 0, "0": 1, "-1": 0, "-3": 0}, "capture_of_a_carrier": {"charge_before": -3, "captures": "hole", "zero_phonon_line_eV": 1.28, "relaxation_energy_eV": 0.17, "mean_phonon_energy_meV": 23, "huang_rhys_factor": 7.3, "classical_barrier_to_nonradiative_capture_eV": 1.85, "emission_peak_if_radiative_eV": 1.11, "emission_width_at_300_K_eV": 0.23}}, "ground_state": {"method": "r²SCAN+rVV10", "program": "our DFT code", "energy_above_hull_meV_per_atom": 9, "magnetic_order": "none"}, "notes_on_the_results": {"notes": ["Aligned by the mean electrostatic potential, HSE06's valence-band top lies 0.22 eV below r²SCAN+rVV10's, and its conduction-band bottom 0.21 eV above r²SCAN+rVV10's, whose gap is 1.62 eV with the supercell's settings. These values leave out spin–orbit coupling, which narrows the ground state's gap by 0.22 eV. Unless it is said below, a deep level stays put while those edges move, so its depth changes by that edge's shift.", "The level (+3/+1) takes more than one electron at once (negative U), and there the charge +2 lies 0.23 eV higher. The level (−1/−3) takes more than one electron at once, but there the charge −2 lies 0.07 eV higher, so near that a negative U isn't shown.", "At a charge of +3, its nearest Zn (at first 2.60 Å away) moves about 0.7 Å outwards, and its 3 nearest Al (at first 2.64 Å away) move about 0.6 Å outwards. At a charge of +1, its nearest Zn (at first 2.60 Å away) moves about 0.7 Å outwards, and its 3 nearest Al (at first 2.64 Å away) move by up to 0.6 Å outwards and 0.6 Å inwards. At a charge of 0, with one unpaired electron and 45% of the atoms' spin on two Al, one Al atom nearby moves 1.0 Å towards the site, and then has 1 Te at 2.76 Å, 2 Sb at 2.89 Å and 2 Al at 3.06 Å. At a charge of −1, one Al atom nearby moves 1.2 Å towards the site, and then has 2 Al at 2.78 Å, 1 Te at 2.81 Å and 2 Sb at 3.01 Å. At a charge of −3, one Al atom nearby moves 1.9 Å towards the site, and then has 1 Zn at 2.47 Å and 2 Al at 2.62 Å.", "These energies put the crystal 9 meV per atom above its competing phases of other formulas, which is within the functional's error, so it is taken as level with them, which narrows the chemical potentials' range or fixes them.", "At a charge of −3 the defect can capture a hole from the valence-band top, which frees 1.28 eV. The atoms then move, by 3.0 amu^½ Å in mass-weighted distance, and give 0.17 eV to phonons, so the emission peaks at 1.11 eV. Of that relaxation, 0.03 eV is the correction for the cell's size, mostly for the ions' polarisation beyond it. The motion and its forces are only those within the cell. By the forces that set off that motion, the phonons' mean energy is 23 meV, and so the Huang–Rhys factor is 7.3. That makes the band 0.14 eV wide at half its height in the cold, and 0.23 eV at 300 K. The two states' parabolas cross 1.9 eV up, which is the classical barrier to capture without light. Any error in HSE06's gap passes into these energies. This capture is at the level (−2/−3), 1.28 eV above the valence-band top and 0.77 eV below the conduction-band bottom. That isn't among the levels above, since the state at a charge of −2 misses being stable by 0.07 eV where it comes nearest. In that state, with one unpaired electron and 35% of the atoms' spin on one Zn and one Te, one Al atom nearby moves 1.7 Å towards the site, and then has 2 Al at 2.68 Å, 1 Zn at 2.70 Å and 2 Sb at 3.19 Å. Stiff modes rule the phonons' mean energy, so the Huang–Rhys factor is a lower bound. In our tests in GaN, this method's emission peaks were 0.15 to 0.9 eV too low.", "That near the valence-band top, and at so high a charge, (+3/+1) may not lie in the gap at all, given the error of the correction for the cell's size.", "With the Fermi level at the valence-band top, Te on Sb's site and a distant vacancy of Te together cost 1.3 eV less, so there this vacancy may turn into such a pair.", "The size correction reaches 1.9 eV, so the energy at a charge of −3 is less sure. The level (+3/+1) lies inside r²SCAN's own valence band, and would leave the gap if it moved with that edge to HSE06's. The charge 0 is stable by only 0.05 eV, which is within this method's error, so it may not be stable at all. Only the nearest neighbours are listed, so longer bonds may be left out."]}, "run_times": {"this_property": ["Our DFT code, r²SCAN single point, 2 runs (4 atoms): 4 s (108 k-points) and 7 s (392 k-points) on 4 vCPUs (Intel Xeon 6975P-C).", "Our DFT code, r²SCAN single point with band energies, 3 runs (4 atoms): from 6 s (196 k-points, bands at 4 k-points) to 7 s (108 k-points, bands at 9 k-points) on 4 vCPUs, summing to 20 s.", "Our DFT code, HSE06 single point (4 atoms, 108 k-points): 27 s on 16 vCPUs (AMD EPYC).", "Our DFT code, r²SCAN DFPT Γ-point phonons, permittivity and Born charges with their ground state (4 atoms, 196 k-points, further k-points of its own for the field's response): 30 s on 16 vCPUs (AMD EPYC).", "pydefect, finite-size charge corrections, 25 runs: 2 to 3 s each on 4 vCPUs, summing to 51 s.", "Its runs, timed or not, include those on the perfect crystal, and any on an element, but not those behind its hull of competing phases."]}}